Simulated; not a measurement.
{"formula": "GaAlSb2", "space_group": "I-42d", "property": "barrier to an ion's migration", "of": {"ion": "Al", "charge": 3, "mechanism": "interstitial", "path": "the easiest"}, "method": {"name": "r²SCAN+rVV10 in a supercell, on paths from nudged elastic bands in the learned potential PET-MAD", "program": "The DFT code, with UPET 0.3.1 and ASE 3.30 for the paths", "known_error": "For insulators' own interstitials we have compared only four barriers with measurements, and plain r²SCAN was 0.2 to 0.4 eV too low for F in three fluorites, and 0.06 for Ag in AgBr."}, "notes": ["The values leave out spin–orbit coupling.", "The remaining notes are on the crystal's structure and ground state.", "Without spin–orbit coupling, a narrow gap in r²SCAN+rVV10 of a compound of Sb, Te, Hg or Tl can be too wide as well as too narrow.", "With spin–orbit coupling a gap in r²SCAN+rVV10 is usually too narrow, so it needn't be nearer the real one than the gap without."], "structure": {"cell": {"a": 6.141, "c": 12.228}, "sites": [["Ga", "4a", 0, 0, 0], ["Al", "4b", 0, 0, 0.5], ["Sb", "8d", 0.2476, 0.25, 0.125]], "relaxed_in": "r²SCAN+rVV10", "starting_structure": "a calculated one from the Alexandria database"}, "values": {"barrier_eV": null}, "ground_state": {"method": "r²SCAN+rVV10", "program": "dft", "energy_above_hull_meV_per_atom": 3, "magnetic_order": "none"}, "notes_on_the_results": {"notes": ["No barrier is given, since with the charge of Al as a simple ion, the supercell of one of the interstitial's forms has an empty level that is no higher than the top of the crystal's valence band, so the interstitial wouldn't keep that charge in r²SCAN+rVV10.", "The search ran in the learned potential PET-MAD, in a supercell of 64 atoms that repeats every 12.3 Å, with the crystal's lattice held. The interstitial is made by adding Al³⁺, against a uniform background charge. A real interstitial may take a lower charge than that.", "As the potential relaxes it in this supercell, without DFT, the interstitial can rest in several forms. Form A is at (0.25, 0.27, 0.38), with 2 Ga at 2.75 Å and 2 Al at 2.76 Å. Form B, which is 0.13 eV higher, is at (0.50, 0.00, 0.00), with 4 Sb at 2.73 Å, 3 Al at 3.11 Å and 3 Ga at 3.17 Å. In r²SCAN+rVV10, form B is the lowest, and form A is 0.26 eV higher.", "Energies are counted from the interstitial's lowest form, and the potential's values, in the same supercell, are in brackets. Those values, all of the potential's other figures below and the lengths of the hops come from structures that the potential relaxed and DFT didn't. The potential's figures are counted from its own lowest form, which it puts 0.13 eV below the one that is lowest in r²SCAN+rVV10. The interstitial's hop calculated in r²SCAN+rVV10 is one from form B to form A, of 2.70 Å along ⟨221⟩, with its saddle at 0.51 eV (0.77).", "The potential's own energies, on structures that it relaxed and DFT didn't, give 0.77 eV in this supercell. Taken as they stand, DFT's give a path along a, or along a like direction in a separate row at 0.51 eV. That figure fails a check, so it may be far off, and doesn't count as a value.", "In the supercell the potential has 0.77 eV for the saddle that limits its own easiest path, and on the same structures, with no atom moved, a second potential, PET-OMat, has 0.99 eV."]}, "run_times": {"this_property": ["The learned potential PET-MAD, relaxations and nudged elastic bands for an interstitial's hops, then single points of the smaller cell in PET-OMat (65 atoms, at least 4 paths, minima and saddles relaxed again with 321 atoms): 4.3 min on 16 vCPUs (AMD EPYC).", "The learned potential PET-MAD, finite-difference Hessian to precondition DFT's steps, 3 runs (65 atoms): 53 to 68 s each on 4 vCPUs (AMD EPYC), summing to 3.1 min.", "r²SCAN+rVV10 single point, 7 runs (65 atoms, 1 k-point, charged cell): 11 to 19 s each on 16 vCPUs (AMD EPYC), summing to 94 s.", "Together these used 1.8 vCPU-hours."]}}